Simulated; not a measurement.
{"formula": "Zr3Rh2IrAl3", "space_group": "P-62m", "property": "relaxed structure and formation energy", "method": {"name": "r²SCAN", "program": "dft", "known_error": "On alloys and other crystals with few anions or none in our tests, it missed measured formation enthalpies by 0.05 eV per atom and volumes by 1.5% on average. Its competing phases and elements may have used any of our builds. Put on one zero, their energies agreed within 0.13 meV per atom in nine of ten, but about one magnetic run in fifty ended in another state."}, "notes": ["A learned potential took the relaxation's first steps, and DFT finished it. No distortion of lower symmetry was looked for, except any that an order of spins or orbitals brings, so the crystal may be unstable against one.", "The values with spin–orbit coupling rest on a further run, with no atom moved. All the others leave it out.", "The hull is built from a list of measured and predicted phases of these elements, in the same method. Most of those were relaxed by a learned potential and then loosely by DFT, which in a few left the potential's cell as it was.", "In our tests the cohesive energies of 22 transition metals missed by 0.4 eV per atom on average, and a compound carries its elements' errors in proportion.", "The states at the Fermi level are averaged over about 0.1 eV.", "The formation energy is relative to ω-Zr (lower in r²SCAN than its usual form), fcc Rh, fcc Ir and fcc Al.", "Our list of phases has no other structure of this formula, so none was compared."], "values": {"formation_energy_eV_per_atom": -0.935, "energy_above_hull_meV_per_atom": 28, "cohesive_energy_eV_per_atom": 6.03, "band_gap_eV": 0.0, "states_at_fermi_level_per_eV_per_atom": 0.61, "unenhanced_sommerfeld_coefficient_mJ_per_K2_per_mol_of_atoms": 1.43, "density_g_per_cm3": 8.05, "volume_Å3_per_atom": 17.25, "magnetic_order": "none", "formation_energy_with_spin_orbit_eV_per_atom": -0.933, "band_gap_with_spin_orbit_eV": 0.0, "states_at_fermi_level_with_spin_orbit_per_eV_per_atom": 0.6, "dimensions_of_bonding": 3, "is_polar": false, "nearest_neighbours_Å": {"Ir–Al": 2.54, "Rh–Al": 2.67, "Zr–Rh": 2.8}, "neighbours": {"Zr": "4 Rh at 2.80 Å, 1 Ir at 2.87 Å, 6 Al (2 at 3.00 and 4 at 3.09 Å) and 6 Zr (2 at 3.61 and 4 at 3.70 Å)", "Rh": "3 Al at 2.67 Å and 6 Zr at 2.80 Å", "Ir": "6 Al at 2.54 Å and 3 Zr at 2.87 Å", "Al": "2 Ir at 2.54 Å, 2 Rh at 2.67 Å, 6 Zr (2 at 3.00 and 4 at 3.09 Å) and 2 Al at 3.10 Å"}, "shortest_distances_of_other_pairs_Å": {"Rh–Rh": 3.61, "Ir–Ir": 3.61}, "lowest_mixture_of_other_formulas": [{"formula": "ZrRhAl", "space_group": "P-62m", "share_of_atoms": 0.467, "formation_energy_eV_per_atom": -0.918, "structure_is_by_analogy": true}, {"formula": "Zr6Ir5Al7", "space_group": "P6_3/mcm", "share_of_atoms": 0.4, "formation_energy_eV_per_atom": -1.01, "structure_is_by_analogy": true}, {"formula": "Rh2ZrAl", "space_group": "I4/mmm", "share_of_atoms": 0.089, "formation_energy_eV_per_atom": -1.044, "structure_is_from": "OQMD"}, {"formula": "ZrRh", "space_group": "Pnma", "share_of_atoms": 0.044, "formation_energy_eV_per_atom": -0.871, "structure_is_from": "the Materials Project"}], "energy_above_that_mixture_meV_per_atom": 28}, "structure": {"cell": {"a": 7.046, "c": 3.612}, "sites": [["Zr", "3f", 0.4069, 0, 0], ["Rh", "2d", "1/3", "2/3", 0.5], ["Ir", "1a", 0, 0, 0], ["Al", "3g", 0.7463, 0, 0.5]], "relaxed_in": "r²SCAN", "before_relaxation": {"source": "a calculated one from the Open Quantum Materials Database", "space_group": "P-62m", "cell": {"a": 7.069, "c": 3.648}, "sites": [["Zr", "3f", 0.4067, 0, 0], ["Rh", "2d", "1/3", "2/3", 0.5], ["Ir", "1a", 0, 0, 0], ["Al", "3g", 0.7455, 0, 0.5]]}}, "notes_on_the_results": {"notes": ["No lower state came from starting with parallel or opposed spins."]}, "run_times": {"relaxation_and_ground_state": ["The learned potential PET-MAD, first guess at the structure, which DFT may not use (9 atoms): 17 s on 4 vCPUs (AMD EPYC).", "r²SCAN single point, 9 runs: from 10 s (9 atoms, 250 k-points, light settings) to 28 s (18 atoms, 5×5×5 k-mesh, spin-polarised, light settings) on 4 vCPUs (AMD EPYC), summing to 2.6 min.", "r²SCAN single point, 3 runs (18 atoms, 180 k-points, spin-polarised, light settings): 17 to 24 s each on 16 vCPUs (AMD EPYC), summing to 62 s.", "r²SCAN relaxation (9 atoms, 270 k-points, 5 steps): 21 s on 4 vCPUs (AMD EPYC).", "r²SCAN relaxation (9 atoms, 637 k-points, 7 steps): 16 s on 16 vCPUs (AMD EPYC).", "r²SCAN single point with band energies (9 atoms, 396 k-points, bands at 148 k-points): 9 s on 16 vCPUs (AMD EPYC).", "r²SCAN single point with density of states (9 atoms, 128 k-points, 1,024-point k-mesh for the density of states): 20 s on 4 vCPUs (AMD EPYC).", "r²SCAN+SOC single point with density of states (9 atoms, 128 k-points, 1,024-point k-mesh for the density of states): 23 s on 16 vCPUs (AMD EPYC).", "Together these used 44 vCPU-minutes."]}}